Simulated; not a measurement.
{"material": "Sr₀.₅Pb₀.₅Sn₀.₅Ti₀.₅O₃/BiScO₃ on PbTiO₃(001)", "family": "junctions of perovskite oxides", "design": {"substrate": "PbTiO3", "face": "001", "first": "Sr0.5Pb0.5Sn0.5Ti0.5O3", "second": "BiScO3"}, "junction": "Sr₀.₅Pb₀.₅Sn₀.₅Ti₀.₅O₃/BiScO₃ on PbTiO₃(001)", "structure": "perovskite", "substrate": "PbTiO₃", "face": "(001)", "method": {"program": "dft", "version": "0.2.0 for most permittivities and relaxations of superlattices", "settings": "PAW at 520 eV. Each layer is relaxed in r²SCAN as a strained bulk crystal. Its band edges are those of a dielectric-dependent hybrid, which is PBE0 with its share of exact exchange set once to the inverse of the layer's electronic permittivity in r²SCAN. r²SCAN adds the shifts from a finer k-mesh and from spin–orbit coupling. The potentials at the atoms of an r²SCAN superlattice line up the two layers, whose middles are held while the interfaces relax, and the barriers are the mean of its two interfaces'."}, "check_against_measurements": {"summary": "The barrier for holes was compared with five measured junctions (Schafranek et al., 2011; Treske et al., 2015; Baniecki et al., 2017; Kim et al., 2019; Hoffmann et al., 2026), which are too few for a verdict. Two of the five are photoemission values that their authors think 0.3 and 0.4 eV too small, and two more junctions were left out since laboratories disagree. Its mean error was 0.58 eV in a value, more than the measured values' mean size of 0.34 eV, and 0.43 eV in a change between two junctions, which beats predicting no change (0.73 eV) only through one of the five. Two barriers calculated as 1.1 eV were measured as 0.16 and 0.30 eV, and one calculated as −0.54 eV as 0.15 eV. HSE06, which hadn't been chosen beforehand, did better on the same five, with 0.37 eV in a value and 0.16 eV in a change. The barrier for electrons did worse than predicting no change, with a mean error of 1.2 eV on six junctions, whose values were derived from valence offsets and gaps, or from tunnelling fits that their authors call underestimates (Kim et al., 2017 and 2019; Cho et al., 2021). Alloys and the gaps are unchecked.", "properties": {"barrier for holes": {"bar": "missed, with too few cases, an error in a change of 0.43 eV, against a bar of 0.35 and 0.73 for predicting no change, and an error in a value of 0.58 eV, against a bar of 0.17", "least_change_taken_as_resolved": "0.75 eV"}}, "failed": {"barrier for electrons": "an error in a change of 0.83 eV, against a bar of 0.13 and 0.27 for predicting no change"}}, "warnings": "An alloy is one small ordered cell, the interfaces are undoped, and the atoms don't vibrate. Whether a layer could be grown, or would relax its strain, separate or take another structure, is untested. Each bulk layer keeps a centre of inversion, so a ferroelectric is calculated unpolarised. The superlattice's free planes can polarise. In five junctions with a titanate, barring their moves in the plane changed the r²SCAN line-up by up to 0.05 eV. Relaxed in the DFT code's r²SCAN, eleven alloys' lattice constants lay from 0.1% below to 0.8% above the interpolated ones, so an alloy's strains can be out by that much. Two B cations in equal amounts are in rock-salt order, whose gap may be far from a random alloy's. The layers share an AO plane at one interface and a BO₂ plane at the other, and the barriers are the mean of the two. Those planes leave no charge even where the cations' valences differ, so any electron gas is left out.", "definitions": "The barrier for electrons is the second layer's conduction edge less the first's, and that for holes is the first's valence edge less the second's. Of the four methods, the last is the result, and the only one that the check against measurements speaks of. The substrate only sets the lattice in the plane. Strain is positive under tension, against a lattice that in an alloy is interpolated linearly between calculated ones.", "barriers_from_the_first_layer_into_the_second_eV": {"r²SCAN": {"electrons": 0.675, "holes": -0.179}, "HSE06": {"electrons": 0.472, "holes": -0.189}, "dielectric-dependent hybrid": {"electrons": 0.433, "holes": -0.25}, "that hybrid with spin–orbit coupling": {"electrons": 0.016, "holes": -0.211}}, "calculated_alignment": "between straddling and staggered, as one barrier is under 0.1 eV", "layers": [{"material": "Sr₀.₅Pb₀.₅Sn₀.₅Ti₀.₅O₃", "is_an_ordered_model_of_an_alloy": true, "strains_along_the_cell_vectors_in_the_plane_percent": [-1.38, -1.38], "principal_strains_in_the_plane_percent": [-1.38, -1.38], "strain_along_the_growth_percent": 1.65, "mean_bonds_A": {"Sn–O": 2.05, "Ti–O": 1.96}, "mean_B_O_B_angles_degrees": {"in the plane": 162.1, "across the plane": 173.2}, "electronic_permittivity_r2scan": 5.39, "share_of_exact_exchange": 0.185, "orbitals_of_the_edges_r2scan": {"valence": {"O 2p": 0.711, "Sn 5p": 0.006, "Pb 6s": 0.277}, "conduction": {"O 2s": 0.034, "O 2p": 0.058, "Sn 5p": 0.033, "Ti 3d": 0.722, "Sr 5s": 0.016, "Pb 6p": 0.133}}, "gap_eV": {"r²SCAN": 2.844, "HSE06": 3.718, "dielectric-dependent hybrid": 3.916, "that hybrid with spin–orbit coupling": 3.807}, "structure_before_relaxing_A": {"symbols": ["O", "O", "O", "O", "O", "O", "O", "O", "O", "O", "O", "O", "Sn", "Ti", "Ti", "Sn", "Sr", "Pb", "Sr", "Pb"], "cell": [[5.564, 0.0, 0.0], [0.0, 5.564, 0.0], [0.0, 0.0, 8.046935]], "positions": [[1.2519, 1.5301, -0.201148], [4.0339, 1.2519, 0.201148], [1.5301, 4.3121, -0.201148], [4.3121, 4.0339, 0.201148], [0.278235, 0.0, 2.011734], [2.503765, 2.782, 2.011734], [1.5301, 1.2519, 4.224615], [4.3121, 1.5301, 3.822319], [1.2519, 4.0339, 4.224615], [4.0339, 4.3121, 3.822319], [-0.278235, 0.0, 6.035201], [3.060235, 2.782, 6.035201], [0.0, 0.0, 0.0], [2.782, 2.782, 0.0], [0.0, 0.0, 4.023467], [2.782, 2.782, 4.023467], [2.782, 0.0, 2.011734], [0.0, 2.782, 2.011734], [2.782, 0.0, 6.035201], [0.0, 2.782, 6.035201]]}, "structure_after_relaxing_A": {"symbols": ["O", "O", "O", "O", "O", "O", "O", "O", "O", "O", "O", "O", "Sn", "Ti", "Ti", "Sn", "Sr", "Pb", "Sr", "Pb"], "cell": [[5.564, 0.0, 0.0], [0.0, 5.564, 0.0], [-0.005129, -0.039814, 8.111815]], "positions": [[1.216541, 1.588129, 8.090929], [3.911442, 1.19496, 0.087725], [1.647428, 4.329226, 8.02409], [4.34233, 3.936057, 0.020886], [0.081836, -0.098665, 2.069406], [2.677562, 2.835433, 1.986008], [1.583126, 1.111898, 4.068913], [4.400601, 1.532818, 3.953653], [1.15827, 3.991368, 4.158162], [3.975745, 4.412288, 4.042902], [5.477035, 0.058851, 6.042409], [2.881309, 2.688753, 6.125807], [-0.0, 0.0, -0.0], [2.782, 2.782, 0.0], [-0.002565, -0.019907, 4.055908], [2.779435, 2.762093, 4.055908], [2.781433, -0.012439, 2.033335], [0.036327, 2.811583, 2.023968], [2.777438, -0.027375, 6.07848], [-0.041456, 2.712602, 6.087848]]}}, {"material": "BiScO₃", "is_an_ordered_model_of_an_alloy": false, "strains_along_the_cell_vectors_in_the_plane_percent": [-2.33, -2.33], "principal_strains_in_the_plane_percent": [-2.33, -2.33], "strain_along_the_growth_percent": 2.07, "mean_bonds_A": {"Sc–O": 2.101}, "mean_B_O_B_angles_degrees": {"in the plane": 142.7, "across the plane": 145.7}, "electronic_permittivity_r2scan": 6.05, "share_of_exact_exchange": 0.165, "orbitals_of_the_edges_r2scan": {"valence": {"O 2p": 0.759, "Sc 3d": 0.027, "Bi 6s": 0.194, "Bi 6p": 0.011}, "conduction": {"O 2s": 0.128, "O 2p": 0.108, "Sc 3s": 0.006, "Sc 4s": 0.011, "Sc 3d": 0.248, "Bi 6p": 0.499}}, "gap_eV": {"r²SCAN": 3.34, "HSE06": 4.002, "dielectric-dependent hybrid": 4.099, "that hybrid with spin–orbit coupling": 3.612}, "structure_before_relaxing_A": {"symbols": ["O", "O", "O", "O", "O", "O", "O", "O", "O", "O", "O", "O", "Sc", "Sc", "Sc", "Sc", "Bi", "Bi", "Bi", "Bi"], "cell": [[5.564, 0.0, 0.0], [0.0, 5.564, 0.0], [0.0, 0.0, 8.172009]], "positions": [[1.2519, 1.5301, -0.204295], [4.0339, 1.2519, 0.204295], [1.5301, 4.3121, -0.204295], [4.3121, 4.0339, 0.204295], [0.278208, 0.0, 2.043002], [2.503792, 2.782, 2.043002], [1.2519, 1.5301, 4.290299], [4.0339, 1.2519, 3.88171], [1.5301, 4.3121, 4.290299], [4.3121, 4.0339, 3.88171], [-0.278208, 0.0, 6.129007], [3.060208, 2.782, 6.129007], [0.0, 0.0, 0.0], [2.782, 2.782, 0.0], [0.0, 0.0, 4.086004], [2.782, 2.782, 4.086004], [2.782, 0.0, 2.043002], [0.0, 2.782, 2.043002], [2.782, 0.0, 6.129007], [0.0, 2.782, 6.129007]]}, "structure_after_relaxing_A": {"symbols": ["O", "O", "O", "O", "O", "O", "O", "O", "O", "O", "O", "O", "Sc", "Sc", "Sc", "Sc", "Bi", "Bi", "Bi", "Bi"], "cell": [[5.564, 0.0, 0.0], [0.0, 5.564, 0.0], [0.0, 0.0, 8.223875]], "positions": [[1.043453, 1.720369, 7.764712], [3.825453, 1.061631, 0.459163], [1.738547, 4.502369, 7.764712], [4.520547, 3.843631, 0.459163], [0.615737, 0.153954, 2.055969], [2.166263, 2.935954, 2.055969], [1.043453, 1.720369, 4.5711], [3.825453, 1.061631, 3.652774], [1.738547, 4.502369, 4.5711], [4.520547, 3.843631, 3.652774], [4.948263, -0.153954, 6.167906], [3.397737, 2.628046, 6.167906], [0.0, -0.0, 0.0], [2.782, 2.782, 0.0], [-0.0, -0.0, 4.111937], [2.782, 2.782, 4.111937], [2.838111, -0.204185, 2.055969], [-0.056111, 2.577815, 2.055969], [2.725889, 0.204185, 6.167906], [0.056111, 2.986185, 6.167906]]}}], "superlattice": {"thicknesses_A": {"BiScO₃": 22.6, "Sr₀.₅Pb₀.₅Sn₀.₅Ti₀.₅O₃": 26.4}, "atoms_held": [1, 3, 6, 8, 11, 14, 17, 20, 23, 26, 29, 31, 34, 36, 39, 42, 45, 48, 51, 53, 56, 59, 63, 66, 70, 73, 76, 79, 82, 85, 89, 92, 95, 98, 102, 105, 108, 111, 115, 118], "structure_before_relaxing_A": {"symbols": ["O", "O", "O", "O", "O", "O", "O", "O", "O", "O", "O", "O", "O", "O", "O", "O", "O", "O", "O", "O", "O", "O", "O", "O", "O", "O", "O", "O", "O", "O", "O", "O", "O", "Sc", "Sc", "Sc", "Sc", "Sc", "Sc", "Sc", "Sc", "Sc", "Sc", "Sc", "Bi", "Bi", "Bi", "Bi", "Bi", "Bi", "Bi", "Bi", "Bi", "Bi", "Bi", "O", "O", "O", "O", "O", "O", "O", "O", "O", "O", "O", "O", "O", "O", "O", "O", "O", "O", "O", "O", "O", "O", "O", "O", "O", "O", "O", "O", "O", "O", "O", "O", "O", "O", "O", "O", "O", "O", "O", "Sn", "Sn", "Sn", "Ti", "Ti", "Ti", "Ti", "Ti", "Ti", "Ti", "Sn", "Sn", "Sn", "Sr", "Sr", "Sr", "Pb", "Pb", "Pb", "Sr", "Sr", "Sr", "Sr", "Pb", "Pb", "Pb"], "cell": [[5.564, 0.0, 0.0], [0.0, 5.564, 0.0], [-0.016669, -0.129396, 48.979055]], "positions": [[1.026784, 1.590974, 48.519892], [1.043453, 1.720369, 7.764712], [1.043453, 1.720369, 15.988587], [3.825453, 1.061631, 8.683038], [3.825453, 1.061631, 16.906913], [1.721878, 4.372973, 48.519892], [1.738547, 4.502369, 7.764712], [1.738547, 4.502369, 15.988587], [4.520547, 3.843631, 8.683038], [4.520547, 3.843631, 16.906913], [0.615737, 0.153954, 2.055969], [0.615737, 0.153954, 10.279844], [0.615737, 0.153954, 18.503719], [2.166263, 2.935954, 2.055969], [2.166263, 2.935954, 10.279844], [2.166263, 2.935954, 18.503719], [1.043453, 1.720369, 4.5711], [1.043453, 1.720369, 12.794975], [1.043453, 1.720369, 21.01885], [3.825453, 1.061631, 3.652774], [3.825453, 1.061631, 11.876649], [3.825453, 1.061631, 20.100524], [1.738547, 4.502369, 4.5711], [1.738547, 4.502369, 12.794975], [1.738547, 4.502369, 21.01885], [4.520547, 3.843631, 3.652774], [4.520547, 3.843631, 11.876649], [4.520547, 3.843631, 20.100524], [4.948263, 5.410046, 6.167906], [4.948263, 5.410046, 14.391781], [3.397737, 2.628046, 6.167906], [3.397737, 2.628046, 14.391781], [3.397737, 2.628046, 22.615656], [0.0, 0.0, 0.0], [0.0, 0.0, 8.223875], [0.0, 0.0, 16.44775], [2.782, 2.782, 8.223875], [2.782, 2.782, 16.44775], [0.0, 0.0, 4.111937], [0.0, 0.0, 12.335812], [0.0, 0.0, 20.559687], [2.782, 2.782, 4.111937], [2.782, 2.782, 12.335812], [2.782, 2.782, 20.559687], [2.838111, 5.359815, 2.055969], [2.838111, 5.359815, 10.279844], [2.838111, 5.359815, 18.503719], [5.507889, 2.577815, 2.055969], [5.507889, 2.577815, 10.279844], [5.507889, 2.577815, 18.503719], [2.725889, 0.204185, 6.167906], [2.725889, 0.204185, 14.391781], [0.056111, 2.986185, 6.167906], [0.056111, 2.986185, 14.391781], [0.056111, 2.986185, 22.615656], [1.220388, 1.61799, 24.622724], [1.215259, 1.578176, 32.734539], [1.21013, 1.538362, 40.846354], [3.91016, 1.185007, 24.731335], [3.905031, 1.145193, 32.84315], [3.899902, 1.105379, 40.954965], [3.911442, 1.19496, 0.087725], [1.651275, 4.359087, 24.555885], [1.646146, 4.319273, 32.6677], [1.641017, 4.279459, 40.779515], [4.341048, 3.926104, 24.664496], [4.335919, 3.88629, 32.776311], [4.33079, 3.846476, 40.888126], [4.34233, 3.936057, 0.020886], [0.080554, 5.455382, 26.713016], [0.075425, 5.415568, 34.824831], [0.070296, 5.375754, 42.936646], [2.67628, 2.82548, 26.629618], [2.671151, 2.785666, 34.741433], [2.666022, 2.745852, 42.853248], [1.581844, 1.101945, 28.712523], [1.576715, 1.062131, 36.824338], [1.571586, 1.022317, 44.936153], [4.399319, 1.522865, 28.597263], [4.39419, 1.483051, 36.709078], [4.389061, 1.443237, 44.820893], [1.156988, 3.981415, 28.801772], [1.151859, 3.941601, 36.913587], [1.14673, 3.901787, 45.025402], [3.974463, 4.402335, 28.686512], [3.969334, 4.362521, 36.798327], [3.964205, 4.322707, 44.910142], [5.480882, 0.088712, 22.574204], [5.475753, 0.048898, 30.686019], [5.470624, 0.009084, 38.797834], [5.465495, -0.03073, 46.909649], [2.880027, 2.6788, 30.769417], [2.874898, 2.638986, 38.881232], [2.869769, 2.599172, 46.993047], [-0.001282, -0.009953, 24.64361], [-0.006411, -0.049767, 32.755425], [-0.01154, -0.089581, 40.86724], [2.780718, 2.772047, 24.64361], [2.775589, 2.732233, 32.755425], [2.77046, 2.692419, 40.86724], [2.782, 2.782, -0.0], [-0.003847, -0.02986, 28.699518], [-0.008976, -0.069674, 36.811333], [-0.014105, -0.109488, 44.923148], [2.778153, 2.75214, 28.699518], [2.773024, 2.712326, 36.811333], [2.767895, 2.672512, 44.923148], [2.780151, -0.022392, 26.676945], [2.775022, -0.062206, 34.78876], [2.769893, -0.10202, 42.900575], [0.035045, 2.80163, 26.667578], [0.029916, 2.761816, 34.779393], [0.024787, 2.722002, 42.891208], [2.781285, 0.002486, 22.610275], [2.776156, -0.037328, 30.72209], [2.771027, -0.077142, 38.833905], [2.765898, -0.116956, 46.94572], [5.521262, 2.702649, 30.731458], [5.516133, 2.662835, 38.843273], [5.511004, 2.623021, 46.955088]]}, "structure_after_relaxing_A": {"symbols": ["O", "O", "O", "O", "O", "O", "O", "O", "O", "O", "O", "O", "O", "O", "O", "O", "O", "O", "O", "O", "O", "O", "O", "O", "O", "O", "O", "O", "O", "O", "O", "O", "O", "Sc", "Sc", "Sc", "Sc", "Sc", "Sc", "Sc", "Sc", "Sc", "Sc", "Sc", "Bi", "Bi", "Bi", "Bi", "Bi", "Bi", "Bi", "Bi", "Bi", "Bi", "Bi", "O", "O", "O", "O", "O", "O", "O", "O", "O", "O", "O", "O", "O", "O", "O", "O", "O", "O", "O", "O", "O", "O", "O", "O", "O", "O", "O", "O", "O", "O", "O", "O", "O", "O", "O", "O", "O", "O", "O", "Sn", "Sn", "Sn", "Ti", "Ti", "Ti", "Ti", "Ti", "Ti", "Ti", "Sn", "Sn", "Sn", "Sr", "Sr", "Sr", "Pb", "Pb", "Pb", "Sr", "Sr", "Sr", "Sr", "Pb", "Pb", "Pb"], "cell": [[5.564, 0.0, 0.0], [0.0, 5.564, 0.0], [-0.016669, -0.129396, 48.979055]], "positions": [[1.186782, 1.547726, 48.808022], [1.043453, 1.720369, 7.764712], [1.040193, 1.729615, 15.997732], [3.825453, 1.061631, 8.683038], [3.851998, 1.086962, 16.94435], [1.765984, 4.297473, 48.830965], [1.738547, 4.502369, 7.764712], [1.736805, 4.508611, 15.980635], [4.520547, 3.843631, 8.683038], [4.537787, 3.843157, 16.906872], [0.578438, 0.134211, 2.072061], [0.615737, 0.153954, 10.279844], [0.594836, 0.232123, 18.480116], [2.259071, 2.923933, 2.019766], [2.166263, 2.935954, 10.279844], [2.176114, 2.886792, 18.481294], [1.06202, 1.712581, 4.554069], [1.043453, 1.720369, 12.794975], [1.013154, 1.757687, 20.977545], [3.8997, 1.108837, 3.573011], [3.825453, 1.061631, 11.876649], [3.824715, 1.060036, 20.130372], [1.762357, 4.503285, 4.541329], [1.738547, 4.502369, 12.794975], [1.775095, 4.558889, 20.740116], [4.526111, 3.836859, 3.645121], [4.520547, 3.843631, 11.876649], [4.590017, 3.768883, 20.410497], [4.945556, 5.405575, 6.163715], [4.948263, 5.410046, 14.391781], [3.405001, 2.619706, 6.162065], [3.397737, 2.628046, 14.391781], [3.197838, 2.742739, 22.656545], [0.035491, -0.063556, 0.014231], [0.0, -0.0, 8.223875], [-0.020092, 0.001108, 16.424791], [2.782, 2.782, 8.223875], [2.796303, 2.791484, 16.448432], [-0.006882, -0.011638, 4.104454], [0.0, 0.0, 12.335812], [0.047073, 0.026161, 20.54325], [2.804829, 2.768963, 4.100144], [2.782, 2.782, 12.335812], [2.703737, 2.788981, 20.549017], [2.791945, 5.31548, 1.966021], [2.838111, 5.359815, 10.279844], [2.786404, 5.382598, 18.573381], [5.458286, 2.529188, 2.041713], [5.507889, 2.577815, 10.279844], [5.516165, 2.54119, 18.505972], [2.719059, 0.189349, 6.163133], [2.725889, 0.204185, 14.391781], [0.060509, 2.973287, 6.149129], [0.056111, 2.986185, 14.391781], [-0.161834, 3.052949, 22.463088], [1.276909, 1.594823, 24.413167], [1.215259, 1.578176, 32.734539], [1.201771, 1.551292, 40.839402], [3.949869, 1.235953, 24.837958], [3.905031, 1.145193, 32.84315], [3.896313, 1.112058, 40.966893], [3.884629, 1.179582, 0.379865], [1.630094, 4.337934, 24.497721], [1.646146, 4.319273, 32.6677], [1.644035, 4.286707, 40.775298], [4.308069, 3.975982, 24.856354], [4.335919, 3.88629, 32.776311], [4.329579, 3.84906, 40.907306], [4.400576, 3.858871, 0.413418], [0.198282, 5.51062, 26.721887], [0.075425, 5.415568, 34.824831], [0.108658, 5.401952, 42.942392], [2.568915, 2.779594, 26.634532], [2.671151, 2.785666, 34.741433], [2.62874, 2.743495, 42.866972], [1.582257, 1.100733, 28.784838], [1.576715, 1.062131, 36.824338], [1.541594, 1.077939, 45.019018], [4.382238, 1.496455, 28.574867], [4.39419, 1.483051, 36.709078], [4.372528, 1.453363, 44.802897], [1.169758, 3.983775, 28.829906], [1.151859, 3.941601, 36.913587], [1.184332, 3.957248, 45.095318], [4.000843, 4.372012, 28.623759], [3.969334, 4.362521, 36.798327], [3.969407, 4.329899, 44.869453], [5.251467, -0.176289, 22.627564], [5.444828, 0.023527, 30.687748], [5.470624, 0.009084, 38.797834], [5.348177, -0.027734, 46.915074], [2.905789, 2.694755, 30.77109], [2.874898, 2.638986, 38.881232], [3.023103, 2.610807, 47.040829], [-0.001892, 0.026029, 24.664017], [-0.006411, -0.049767, 32.755425], [-0.012656, -0.084754, 40.877705], [2.791642, 2.799964, 24.668902], [2.775589, 2.732233, 32.755425], [2.764467, 2.700187, 40.871872], [2.690083, 2.751248, 0.032887], [0.020488, -0.026184, 28.702152], [-0.008976, -0.069674, 36.811333], [-0.034219, -0.107621, 44.966846], [2.777027, 2.745072, 28.702496], [2.773024, 2.712326, 36.811333], [2.769765, 2.692243, 44.942457], [2.796327, -0.024226, 26.68961], [2.775022, -0.062206, 34.78876], [2.755025, -0.079237, 42.912942], [0.0209, 2.800587, 26.672293], [0.029916, 2.761816, 34.779393], [0.023989, 2.720067, 42.884896], [2.716316, 0.175782, 22.651954], [2.79392, -0.051664, 30.724314], [2.771027, -0.077142, 38.833905], [2.762116, -0.090876, 46.922681], [5.521766, 2.712243, 30.736526], [5.516133, 2.662835, 38.843273], [5.495512, 2.579632, 46.939817]]}}, "run_times": ["r²SCAN relaxation of a strained layer in the DFT code, 4 runs (20 atoms): 54 to 131 s each on 16 vCPUs (AMD EPYC, Intel Xeon).", "r²SCAN bands and permittivity of a strained layer in the DFT code, 2 runs (20 atoms): 101 to 109 s each on 16 vCPUs (AMD EPYC, Intel Xeon).", "r²SCAN, HSE06, dielectric-dependent hybrid and spin–orbit levels of a strained layer in the DFT code, 2 runs (20 atoms): 156 to 224 s each on 16 vCPUs (AMD EPYC, Intel Xeon).", "r²SCAN relaxation of the superlattice (120 atoms): 452 s on 16 vCPUs (Intel Xeon)."]}